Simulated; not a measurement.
{"formula": "SrO", "space_group": "Fm-3m", "property": "the formation energy and the cohesive energy", "method": {"name": "the RPA on formation and cohesion, starting from the crystal as relaxed in r²SCAN", "program": "VASP 6.6.1", "as_run": ["VASP calculated the energy by the RPA, with exact exchange, on r²SCAN's orbitals, for the structure that r²SCAN relaxed, and moved no atom."], "by_quantity": ["formation energy, cohesive energy: RPA"], "in_general": "Exact exchange plus correlation in the random-phase approximation (RPA), on r²SCAN's orbitals, for the relaxed crystal, its elements and most free atoms, without vibrations. It takes metals and magnets. In our tests it missed 41 measured formation enthalpies by 0.05 eV per atom on average, and r²SCAN by 0.07. Twelve light insulators' cohesive energies were 0.1 to 0.4 eV per atom below the measurements in Goldzak et al. (2022). VASP gives the exchange and correlation energies. In a second check, our DFT code repeats them for the crystal and most elements, but no free atom. Our own scripts combine and extrapolate runs with several cutoffs, k-meshes, boxes and frozen cores.", "caveats": ["In our tests the RPA bound most nonmagnetic oxides and fluorides too weakly, usually by under 0.1 eV per atom, and at worst by about 0.2.", "The error is judged from the changes with the k-mesh and from tests against a second program. The cohesive energy's error also has an allowance for the free atoms, which is largest, and partly a guess, for an open d shell. Both errors leave out the RPA's own error.", "The RPA's orbitals, r²SCAN's and not PBEsol's, were chosen here partly because they matched measured energies and volumes slightly better, in tests that may have included this crystal."]}, "notes": ["VASP calculated the energy by the RPA, with exact exchange, on r²SCAN's orbitals, for the structure that r²SCAN relaxed, and moved no atom.", "The error is judged from the changes with the k-mesh and from tests against a second program. The cohesive energy's error also has an allowance for the free atoms, which is largest, and partly a guess, for an open d shell. Both errors leave out the RPA's own error. Between two forms of one formula the elements cancel, which usually leaves an error of 0.01 to 0.025 eV per atom. The calculations went as far as 125 k-points for SrO."], "values": {"formation_energy_by_the_RPA_in_eV_per_atom": -3.03, "cohesive_energy_by_the_RPA_in_eV_per_atom": 5.03}, "structure": {"cell": {"a": 5.16}, "sites": [["Sr", "4a", 0, 0, 0], ["O", "4b", 0.5, 0.5, 0.5]], "relaxed_in": "r²SCAN", "starting_structure": "a measured one from the Crystallography Open Database"}, "notes_on_the_results": {"notes": ["Formation energy by the RPA: −3.03 ± 0.03 eV per atom, from fcc Sr (space group Fm-3m) and O₂ molecules, whose energies were found beforehand. Solid Sr is as r²SCAN+rVV10 relaxed it.", "r²SCAN itself gives a formation energy of −2.976 eV per atom. In our tests the RPA bound most nonmagnetic oxides and fluorides too weakly, usually by under 0.1 eV per atom, and at worst by about 0.2.", "Cohesive energy by the RPA: 5.03 ± 0.05 eV per atom, from free atoms, without zero-point motion. For comparison, it gives 1.53 for fcc Sr and 2.46 for O₂ molecules, in eV per atom.", "r²SCAN itself gives a cohesive energy of 5.29 eV per atom. On the same structure as the RPA, exact exchange alone gives 3.1 eV per atom."], "on_the_method": {"uncertainty_of_the_calculation": {"formation energy": "0.03 eV per atom", "cohesive energy": "0.05 eV per atom"}}}, "run_times": {"this_calculation": ["Choice of k-meshes: 2 s on 4 vCPUs (AMD EPYC).", "VASP, r²SCAN ground state, 4 runs (2 atoms): from 14 s (4×4×4 k-mesh) to 21 s (3×3×3 k-mesh) on 16 vCPUs (AMD EPYC), summing to 70 s.", "VASP, RPA@r²SCAN total energy with its ground state (2 atoms, 4×4×4 k-mesh, 540 eV cutoff, all bands, 360 eV response cutoff): 4.6 min on 16 vCPUs (AMD EPYC).", "VASP, RPA@r²SCAN total energy at reduced cutoffs with its ground state, 2 runs (2 atoms, 400 eV cutoff, bands to 220 eV, 150 eV response cutoff): 37 s (4×4×4 k-mesh) and 68 s (5×5×5 k-mesh) on 16 vCPUs (AMD EPYC).", "Together these used 2.0 vCPU-hours."]}}